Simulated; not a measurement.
{"formula": "Ta2Nb3Mo", "space_group": "Cmmm", "property": "plasma frequency and Fermi velocity", "method": {"name": "r²SCAN", "program": "The DFT code and BoltzTraP2 26.3.1", "known_error": "In our tests on 28 metals, its plasma frequencies missed the measured ones by 13% in the median and were mostly too high, most of all in the magnets Fe and FeSn, at 1.7 and 2.6 times the measured."}, "notes": ["BoltzTraP2 interpolated the bands from 8120 irreducible k-points. The sums over the Fermi surface are at 300 K, without spin–orbit coupling. The plasma frequency is Drude's, unscreened. All electrons are taken to have one mean free path λ, which isn't calculated. Correlations that make electrons heavier are left out."], "structure": {"cell": {"a": 4.627, "b": 13.852, "c": 6.582}, "sites": [["Ta", "2a", 0, 0, 0], ["Ta", "2d", 0, 0, 0.5], ["Ta", "4i", 0, 0.3336, 0], ["Nb", "4l", 0, 0.5, 0.2551], ["Nb", "8n", 0, 0.1695, 0.2578], ["Mo", "4j", 0, 0.3344, 0.5]], "relaxed_in": "r²SCAN", "starting_structure": "a calculated one from the Alexandria database"}, "values": {"plasma_frequency_eV": 6.69, "rms_fermi_velocity_1e5_m_per_s": 5.09, "resistivity_times_mean_free_path_1e-16_ohm_m2": 6.07, "lowest_plasma_frequency_eV": 6.2, "highest_plasma_frequency_eV": 7.59, "resistivity_times_mean_free_path_along_best_axis_1e-16_ohm_m2": 4.84, "resistivity_times_mean_free_path_along_worst_axis_1e-16_ohm_m2": 6.99}, "ground_state": {"method": "r²SCAN", "program": "dft", "energy_above_hull_meV_per_atom": 42, "magnetic_order": "none"}, "notes_on_the_results": {"notes": ["The plasma frequency is 7.59 eV along c, 6.20 along b and 6.20 along a, with a root mean square of 6.69. On their own k-mesh, these sums have 1.16 states per eV and atom at the Fermi level.", "The resistivity times λ is 4.84 × 10⁻¹⁶ Ω m² along c, 6.90 along a and 6.99 along b, with a harmonic mean of 6.07."]}, "run_times": {"this_property": ["r²SCAN single point with band energies, 20 runs (12 atoms, 192 k-points): from 10 s (bands at 72 k-points) to 46 s (bands at 1,134 k-points) on 16 vCPUs, summing to 9.0 min.", "BoltzTraP2, band interpolation and Boltzmann transport, 5 runs (12 atoms, 13 bands): from 7 s (171 irreducible k-points) to 58 s (2,940 irreducible k-points) on 4 vCPUs (AMD EPYC), summing to 1.7 min.", "BoltzTraP2, band interpolation and Boltzmann transport (12 atoms, 13 bands, 8,120 irreducible k-points): 3.9 min on 32 vCPUs (AMD EPYC).", "Together these used 4.6 vCPU-hours."]}}